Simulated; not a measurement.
{"formula": "Cs3CuHf2Te10", "space_group": "P-1", "property": "band gap", "method": {"name": "HSE06, without phonons or spin–orbit coupling, but for the values that name the coupling", "program": "dft", "known_error": "In our tests on nine compounds of Cu with an early transition metal, HSE06 was usually too wide, by 0.3 eV on average, and in two such oxides of Ag it was within 0.25."}, "notes": ["The change that spin–orbit coupling makes to the gap is from HSE06 made self-consistent with it.", "Coordinates of k are in the reciprocal axes of the conventional cell."], "structure": {"cell": {"a": 9.949, "b": 10.976, "c": 11.181, "alpha": 88.1, "beta": 90.1, "gamma": 78.8}, "sites": [["Cs", "2i", 0.0539, 0.2367, 0.1093], ["Cs", "2i", 0.2001, 0.3758, 0.6047], ["Cs", "2i", 0.3839, 0.8902, 0.7617], ["Cu", "2i", 0.4209, 0.3752, 0.0578], ["Hf", "2i", 0.1909, 0.8405, 0.3559], ["Hf", "2i", 0.3913, 0.6225, 0.1352], ["Te", "2i", 0.0334, 0.0913, 0.8058], ["Te", "2i", 0.0908, 0.7513, 0.5739], ["Te", "2i", 0.105, 0.6375, 0.2085], ["Te", "2i", 0.1696, 0.0888, 0.4304], ["Te", "2i", 0.284, 0.8871, 0.1035], ["Te", "2i", 0.3073, 0.4038, 0.2616], ["Te", "2i", 0.3393, 0.5589, 0.8948], ["Te", "2i", 0.4221, 0.6344, 0.3942], ["Te", "2i", 0.4272, 0.2009, 0.9111], ["Te", "2i", 0.4617, 0.8761, 0.4326]], "relaxed_in": "r²SCAN+rVV10", "starting_structure": "a calculated one from the Materials Project"}, "values": {"band_gap_eV": 1.75, "gap_type": "indirect", "valence_top_at": "zone-boundary point k = (0.5, 0.5, 0.5)", "conduction_bottom_at": "zone-boundary point k = (0, 0.5, 0.5)", "least_direct_gap_eV": 1.82, "least_direct_gap_at": "zone-boundary point k = (0, 0.5, 0.5)", "band_gap_with_spin_orbit_eV": 1.67, "least_direct_gap_with_spin_orbit_eV": 1.74}, "ground_state": {"method": "r²SCAN+rVV10", "program": "dft", "energy_above_hull_meV_per_atom": 0, "band_gap_eV": 1.34, "band_gap_with_spin_orbit_eV": 1.28, "magnetic_order": "none"}, "run_times": {"this_property": ["HSE06 single point with band energies, 2 runs (32 atoms, 4 k-points): 1.7 min (bands at 2 k-points) and 1.9 min (bands at 8 k-points) on 32 vCPUs (Intel Xeon).", "HSE06+SOC single point with band energies (32 atoms, 4 k-points, bands at 2 k-points): 15 min on 32 vCPUs (Intel Xeon).", "Together these used 10 vCPU-hours."]}}